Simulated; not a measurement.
{"formula": "MgZnS2", "space_group": "Cm", "property": "infrared spectrum", "method": {"name": "r²SCAN, from the harmonic vibrations at Γ and the Born charges", "program": "dft", "known_error": "In our tests of r²SCAN on 200 measured infrared and Raman lines of 41 crystals, half of the frequencies were within 1.6% and nine in ten within 7%, soft ones worst, but no intensity was compared with a measurement."}, "notes": ["By symmetry, the optical modes are 14A′ + 7A″, seen in both Raman and infrared spectra.", "Only a few kinds of bond are examined in naming a mode's motion, so it may also stretch others.", "The lines are at their harmonic, transverse frequencies. Stability away from Γ wasn't calculated. Intensities are areas, averaged over directions and for a mole of the formula as it's written. A relative one has the largest as 100. Brackets give the direction of the field that is absorbed. Only the main shares of the kinetic energy are given.", "The remaining notes are on the crystal's structure and ground state.", "The gap in r²SCAN is typically 20 to 30% too narrow, by our tests."], "structure": {"cell": {"a": 14.416, "b": 3.909, "c": 6.788, "beta": 117.96}, "sites": [["Mg", "2a", 0, 0, 0], ["Mg", "2a", 0.2449, 0, 0.9081], ["Zn", "2a", 0.494, 0, 0.4919], ["Zn", "2a", 0.7488, 0, 0.4172], ["S", "2a", 0.0535, 0, 0.7088], ["S", "2a", 0.3083, 0, 0.3136], ["S", "2a", 0.5636, 0, 0.2397], ["S", "2a", 0.8093, 0, 0.8012]], "relaxed_in": "r²SCAN", "starting_structure": "a calculated one from the Alexandria database"}, "values": {"infrared_active_lines": 21, "strongest_line_cm-1": 264, "its_intensity_km_per_mol": 232, "total_intensity_km_per_mol": 1330, "highest_polar_longitudinal_frequency_cm-1": 418, "lines": [{"frequency_cm-1": 75, "symmetry": "A″ (∥ b)", "relative_intensity": 0, "raman_active": true, "kinetic_energy": "Zn 64%, S 28%"}, {"frequency_cm-1": 78, "symmetry": "A′ (⊥ b)", "relative_intensity": 0, "raman_active": true, "kinetic_energy": "Zn 56%, S 32%"}, {"frequency_cm-1": 97, "symmetry": "A′ (⊥ b)", "relative_intensity": 0, "raman_active": true, "kinetic_energy": "Zn 42%, S 34%, Mg 24%"}, {"frequency_cm-1": 97, "symmetry": "A′ (⊥ b)", "relative_intensity": 0, "raman_active": true, "kinetic_energy": "S 36%, Zn 35%, Mg 29%"}, {"frequency_cm-1": 98, "symmetry": "A″ (∥ b)", "relative_intensity": 0, "raman_active": true, "kinetic_energy": "S 40%, Mg 31%, Zn 29%"}, {"frequency_cm-1": 102, "symmetry": "A″ (∥ b)", "relative_intensity": 0, "raman_active": true, "kinetic_energy": "S 44%, Mg 37%, Zn 19%"}, {"frequency_cm-1": 211, "symmetry": "A′ (⊥ b)", "relative_intensity": 0, "raman_active": true, "kinetic_energy": "Zn 62%, S 23%, Mg 15%"}, {"frequency_cm-1": 232, "symmetry": "A′ (⊥ b)", "relative_intensity": 25, "raman_active": true, "kinetic_energy": "Zn 54%, S 32%", "motion": "stretches Zn–S"}, {"frequency_cm-1": 250, "symmetry": "A′ (⊥ b)", "relative_intensity": 4, "raman_active": true, "kinetic_energy": "S 54%, Zn 29%, Mg 17%", "motion": "stretches Zn–S"}, {"frequency_cm-1": 260, "symmetry": "A″ (∥ b)", "relative_intensity": 65, "raman_active": true, "kinetic_energy": "S 76%, Zn 23%", "motion": "stretches Zn–S"}, {"frequency_cm-1": 264, "symmetry": "A′ (⊥ b)", "relative_intensity": 100, "raman_active": true, "kinetic_energy": "S 72%, Zn 26%", "motion": "stretches Zn–S"}, {"frequency_cm-1": 270, "symmetry": "A″ (∥ b)", "relative_intensity": 23, "raman_active": true, "kinetic_energy": "S 77%, Zn 23%", "motion": "stretches Zn–S"}, {"frequency_cm-1": 303, "symmetry": "A′ (⊥ b)", "relative_intensity": 18, "raman_active": true, "kinetic_energy": "S 89%", "motion": "stretches Zn–S"}, {"frequency_cm-1": 309, "symmetry": "A′ (⊥ b)", "relative_intensity": 0, "raman_active": true, "kinetic_energy": "S 95%"}, {"frequency_cm-1": 312, "symmetry": "A′ (⊥ b)", "relative_intensity": 23, "raman_active": true, "kinetic_energy": "S 91%", "motion": "stretches Zn–S"}, {"frequency_cm-1": 336, "symmetry": "A′ (⊥ b)", "relative_intensity": 60, "raman_active": true, "kinetic_energy": "Mg 57%, S 43%", "motion": "stretches Mg–S"}, {"frequency_cm-1": 348, "symmetry": "A′ (⊥ b)", "relative_intensity": 61, "raman_active": true, "kinetic_energy": "Mg 53%, S 47%", "motion": "stretches Mg–S"}, {"frequency_cm-1": 351, "symmetry": "A″ (∥ b)", "relative_intensity": 32, "raman_active": true, "kinetic_energy": "Mg 53%, S 47%", "motion": "stretches Mg–S"}, {"frequency_cm-1": 360, "symmetry": "A′ (⊥ b)", "relative_intensity": 66, "raman_active": true, "kinetic_energy": "Mg 64%, S 36%", "motion": "stretches Mg–S"}, {"frequency_cm-1": 360, "symmetry": "A′ (⊥ b)", "relative_intensity": 33, "raman_active": true, "kinetic_energy": "Mg 66%, S 34%", "motion": "stretches Mg–S"}, {"frequency_cm-1": 360, "symmetry": "A″ (∥ b)", "relative_intensity": 62, "raman_active": true, "kinetic_energy": "Mg 55%, S 45%", "motion": "stretches Mg–S"}]}, "ground_state": {"method": "r²SCAN", "program": "dft", "energy_above_hull_meV_per_atom": 28, "magnetic_order": "none"}, "notes_on_the_results": {"notes": ["The Born charges, as means over directions and each element's atoms, are 1.94 for Mg, 1.97 for Zn and −1.95 for S."]}, "run_times": {"this_property": ["r²SCAN DFPT Γ-point phonons, permittivity and Born charges with their ground state (8 atoms, 60 k-points, further k-points of its own for the field's response): 20 s on 16 vCPUs (AMD EPYC)."]}}